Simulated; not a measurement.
{"series": "On α-AlF₃(01-12) with one added AlF₃ unit, a reagent hands one Cl to one Al atom, and leaves with one of the surface's halogen atoms", "what_changes": "the reagent", "about": "These values are gathered from the members' own records, and the series may have further members that aren't given here. A pair of members is compared in the methods that have both. The methods disagree on it if two put it in opposite orders, each by more than any stated margin, and it's otherwise too close to tell if one is within that margin. Signs are counted likewise. A percentage is null where the mean size is within the margin. Agreement between methods doesn't show that they're right.", "quantities": [{"quantity": "the barrier from the lowest earlier minimum on the surface to the saddle, in eV", "methods_and_checks": ["A model of a step in thermal atomic layer etching. Materials and reagents are varied systematically, so this pair needn't be a known or workable etch. A star marks what is bound to the surface. Each gas is the one written molecule, though some would condense or form dimers, as those of Al and Ga do strongly. Plane-wave PAW DFT on slabs in the DFT code, with no zero-point terms. A learned potential proposed the structures, r²SCAN+rVV10 converged them, and any other method is a single point on those. This sort missed our check against the temperatures at which chlorosilanes begin to exchange Cl for F on fluoride powders, which tests only an order. Over 14 cases, the path's highest point over the free reagent in r²SCAN+rVV10 put 16 of 22 like pairs (73%) in the measured order, where the mark was 75% and chance gives 50%. No other reagent or sort of surface was tested. Si(CH₃)₄, which doesn't react, lay above SiCl₄ on 5 of the 5 fluorides that have both values, where the mark was 5 of 6. No single step's measured barrier was found. RPBE has no dispersion term, so can put a state that dispersion binds, as it does a large adsorbed molecule, far too high. The methods' agreement is therefore also counted without it. A search with twice the effort and another seed led DFT to a highest saddle or a product over 0.1 eV lower in 8 of 28 repeated cases (by up to 1.19 eV), and to another sort of outcome in 3. On bare oxides alone, it found a lower one in 4 of 7. "], "members": [{"member": "AlCl(CH₃)₂", "note": "No reliable value was found."}, {"member": "AlCl₂(CH₃)", "note": "No reliable value was found."}, {"member": "AlCl₃", "note": "No reliable value was found."}, {"member": "BCl₃", "note": "F* + BCl₃ → Cl* + BFCl₂. B goes to a terminal F of the same Al atom. The barrier counts from a state in which one of the gas's ligands is also bonded to another metal atom than the reacting one, and so includes its release from there. No path was converged up to one of its minima, so a higher saddle may lie there. Its own record lists a doubt. It counts from the gas bound at another site.", "r²SCAN+rVV10": 1.22, "HSE06-D3(BJ)": 1.17, "rev-vdW-DF2": 1.07, "RPBE": 0.58, "ωB97M-V": 1.19}, {"member": "CCl₄", "note": "F* + CCl₄ → Cl* + CFCl₃. C goes to a terminal F of the same Al atom. On its way CCl₃ is held as a cation, with a Bader charge of +0.9. No path was converged up to one of its minima, so a higher saddle may lie there. Its own record lists a doubt. It counts from the gas bound at another site.", "r²SCAN+rVV10": 1.31, "HSE06-D3(BJ)": 1.45, "rev-vdW-DF2": 1.12, "RPBE": 0.74, "ωB97M-V": 1.49}, {"member": "GaCl₃", "note": "F* + GaCl₃ → Cl* + GaFCl₂. Ga goes to a terminal F of the same Al atom. The Ga–F bond is already made at the path's start, and its forming may have a barrier. In r²SCAN+rVV10 this path's own products lie 0.6 eV above the saddle. No path was converged up to one of its minima, so a higher saddle may lie there. In r²SCAN+rVV10 another proposed path, which wasn't followed, has a saddle 0.6 eV lower. Its own record lists a doubt. It counts from the gas bound at another site.", "r²SCAN+rVV10": 2.07, "HSE06-D3(BJ)": 2.0, "rev-vdW-DF2": 1.79, "RPBE": 1.24, "ωB97M-V": 2.04}, {"member": "GeCl₄", "note": "F* + GeCl₄ → Cl* + GeFCl₃. Ge goes to a bridging F of the same Al atom. In r²SCAN+rVV10 this path's own products lie 0.1 eV above the saddle. No path was converged up to one of its minima, so a higher saddle may lie there. Its own record lists a doubt. It counts from the gas bound at another site.", "r²SCAN+rVV10": 1.39, "HSE06-D3(BJ)": 1.33, "rev-vdW-DF2": 1.19, "RPBE": 0.81, "ωB97M-V": 1.34}, {"member": "HCl", "note": "F* + HCl → Cl* + HF. H goes to a terminal F of the same Al atom. No path was converged up to one of its minima, so a higher saddle may lie there. Its own record lists a doubt. It counts from the gas bound at another site.", "r²SCAN+rVV10": 1.62, "HSE06-D3(BJ)": 1.57, "rev-vdW-DF2": 1.49, "RPBE": 1.19, "ωB97M-V": 1.6}, {"member": "NbCl₅", "note": "F* + NbCl₅ → Cl* + NbFCl₄. Nb goes to a terminal F of the same Al atom. The Nb–F bond is already made at the path's start, and its forming may have a barrier. In r²SCAN+rVV10 this path's own products lie 0.3 eV above the saddle. No path was converged up to one of its minima, so a higher saddle may lie there. In r²SCAN+rVV10 another proposed path, which wasn't followed, has a saddle 0.4 eV lower. Its own record lists a doubt. It counts from the gas bound at another site.", "r²SCAN+rVV10": 1.6, "HSE06-D3(BJ)": 1.57, "rev-vdW-DF2": 1.41, "RPBE": 0.76, "ωB97M-V": 1.55}, {"member": "SOCl₂", "note": "F* + SOCl₂ → Cl* + SOFCl. S goes to a bridging F of the same Al atom. In r²SCAN+rVV10 another proposed path, which wasn't followed, has a saddle 0.9 eV lower. Its own record lists a doubt. It counts from the gas bound at another site. ", "r²SCAN+rVV10": 2.7, "HSE06-D3(BJ)": 2.77, "rev-vdW-DF2": 2.52, "RPBE": 2.46, "ωB97M-V": 2.65}, {"member": "SiCl(CH₃)₃", "note": "F* + SiCl(CH₃)₃ → Cl* + SiF(CH₃)₃. Si goes to a terminal F of the same Al atom. Its own record lists a doubt. It counts from the gas bound at another site.", "r²SCAN+rVV10": 1.86, "HSE06-D3(BJ)": 1.84, "rev-vdW-DF2": 1.71, "RPBE": 1.22, "ωB97M-V": 1.83}, {"member": "SiCl₂(CH₃)₂", "note": "F* + SiCl₂(CH₃)₂ → Cl* + SiFCl(CH₃)₂. Si goes to a terminal F of the same Al atom. Its own record lists a doubt. It counts from the gas bound at another site.", "r²SCAN+rVV10": 1.67, "HSE06-D3(BJ)": 1.66, "rev-vdW-DF2": 1.53, "RPBE": 1.05, "ωB97M-V": 1.65}, {"member": "SiCl₃(CH₃)", "note": "F* + SiCl₃(CH₃) → Cl* + SiFCl₂(CH₃). Si goes to a terminal F of the same Al atom. Its own record lists a doubt. It counts from the gas bound at another site.", "r²SCAN+rVV10": 1.59, "HSE06-D3(BJ)": 1.59, "rev-vdW-DF2": 1.49, "RPBE": 1.08, "ωB97M-V": 1.6}, {"member": "SiCl₄", "note": "F* + SiCl₄ → Cl* + SiFCl₃. Si goes to a bridging F of the same Al atom. In r²SCAN+rVV10 this path's own products lie 0.2 eV above the saddle. No path was converged up to one of its minima, so a higher saddle may lie there. Its own record lists a doubt. It counts from the gas bound at another site.", "r²SCAN+rVV10": 1.25, "HSE06-D3(BJ)": 1.29, "rev-vdW-DF2": 1.2, "RPBE": 1.33, "ωB97M-V": 1.19}, {"member": "SiFCl₃", "note": "F* + SiFCl₃ → Cl* + SiF₂Cl₂. Si goes to a bridging F of the same Al atom. In r²SCAN+rVV10 this path's own products lie 0.5 eV above the saddle. No path was converged up to one of its minima, so a higher saddle may lie there. Its own record lists a doubt. It counts from the gas bound at another site. Its saddle is very loose, or another motion's.", "r²SCAN+rVV10": 1.38, "HSE06-D3(BJ)": 1.45, "rev-vdW-DF2": 1.34, "RPBE": 1.54, "ωB97M-V": 1.33}, {"member": "SiF₂Cl₂", "note": "F* + SiF₂Cl₂ → Cl* + SiF₃Cl. Si goes to a bridging F of the same Al atom. In r²SCAN+rVV10 this path's own products lie 0.4 eV above the saddle. No path was converged up to one of its minima, so a higher saddle may lie there. Its own record lists a doubt. It counts from the gas bound at another site. ", "r²SCAN+rVV10": 1.46, "HSE06-D3(BJ)": 1.49, "rev-vdW-DF2": 1.37, "RPBE": 1.47, "ωB97M-V": 1.46}, {"member": "SiHCl(CH₃)₂", "note": "F* + SiHCl(CH₃)₂ → Cl* + SiHF(CH₃)₂. Si goes to a bridging F of the same Al atom.", "r²SCAN+rVV10": 1.34, "HSE06-D3(BJ)": 1.42, "rev-vdW-DF2": 1.23, "RPBE": 1.35, "ωB97M-V": 1.32}, {"member": "SnCl₄", "note": "F* + SnCl₄ → Cl* + SnFCl₃. Sn goes to a terminal F of the same Al atom. In r²SCAN+rVV10 this path's own products lie 0.2 eV above the saddle. In r²SCAN+rVV10 another proposed path, which wasn't followed, has a saddle 0.4 eV lower. Its own record lists a doubt.", "r²SCAN+rVV10": 1.97, "HSE06-D3(BJ)": 1.85, "rev-vdW-DF2": 1.69, "RPBE": 0.91, "ωB97M-V": 1.87}, {"member": "TiCl₄", "note": "F* + TiCl₄ → Cl* + TiFCl₃. Ti goes to a terminal F of the same Al atom. The Ti–F bond is already made at the path's start, and its forming may have a barrier. No path was converged up to one of its minima, so a higher saddle may lie there. In r²SCAN+rVV10 another proposed path, which wasn't followed, has a saddle 0.6 eV lower. Its own record lists a doubt. It counts from the gas bound at another site.", "r²SCAN+rVV10": 1.79, "HSE06-D3(BJ)": 1.7, "rev-vdW-DF2": 1.52, "RPBE": 0.65, "ωB97M-V": 1.72}], "agreement": {"margin": 0.03, "all methods but RPBE": {"on_each_member's_sign": {"agree": 16, "disagree": 0}, "on_each_pair's_order": {"agree": 101, "disagree": 5, "too_close_to_tell": 14}}, "all methods": {"on_each_member's_sign": {"agree": 16, "disagree": 0}, "on_each_pair's_order": {"agree": 57, "disagree": 51, "too_close_to_tell": 12}}, "HSE06-D3(BJ) against r²SCAN+rVV10": {"on_each_member's_sign": {"agree": 16, "disagree": 0}, "on_each_pair's_order": {"agree": 109, "disagree": 2, "too_close_to_tell": 9}, "mean_difference": -0.00438, "mean_absolute_difference_as_percent_of_the_mean_size": 3.5, "mean_absolute_difference_in_changes_between_members_as_percent_of_their_mean_size": 20.1}, "rev-vdW-DF2 against r²SCAN+rVV10": {"on_each_member's_sign": {"agree": 16, "disagree": 0}, "on_each_pair's_order": {"agree": 105, "disagree": 2, "too_close_to_tell": 13}, "mean_difference": -0.159, "mean_absolute_difference_as_percent_of_the_mean_size": 9.7, "mean_absolute_difference_in_changes_between_members_as_percent_of_their_mean_size": 21.1}, "ωB97M-V against r²SCAN+rVV10": {"on_each_member's_sign": {"agree": 16, "disagree": 0}, "on_each_pair's_order": {"agree": 109, "disagree": 2, "too_close_to_tell": 9}, "mean_difference": -0.0244, "mean_absolute_difference_as_percent_of_the_mean_size": 2.9, "mean_absolute_difference_in_changes_between_members_as_percent_of_their_mean_size": 13.3}, "RPBE against r²SCAN+rVV10": {"on_each_member's_sign": {"agree": 16, "disagree": 0}, "on_each_pair's_order": {"agree": 61, "disagree": 48, "too_close_to_tell": 11}, "mean_difference": -0.49, "mean_absolute_difference_as_percent_of_the_mean_size": 31.9, "mean_absolute_difference_in_changes_between_members_as_percent_of_their_mean_size": 111.8}}}, {"quantity": "the largest rise on the whole way from the reactants to the products, any desorption included, in eV", "methods_and_checks": ["A model of a step in thermal atomic layer etching. Materials and reagents are varied systematically, so this pair needn't be a known or workable etch. A star marks what is bound to the surface. Each gas is the one written molecule, though some would condense or form dimers, as those of Al and Ga do strongly. Plane-wave PAW DFT on slabs in the DFT code, with no zero-point terms. A learned potential proposed the structures, r²SCAN+rVV10 converged them, and any other method is a single point on those. This sort missed our check against the temperatures at which chlorosilanes begin to exchange Cl for F on fluoride powders, which tests only an order. Over 14 cases, the path's highest point over the free reagent in r²SCAN+rVV10 put 16 of 22 like pairs (73%) in the measured order, where the mark was 75% and chance gives 50%. No other reagent or sort of surface was tested. Si(CH₃)₄, which doesn't react, lay above SiCl₄ on 5 of the 5 fluorides that have both values, where the mark was 5 of 6. No single step's measured barrier was found. RPBE has no dispersion term, so can put a state that dispersion binds, as it does a large adsorbed molecule, far too high. The methods' agreement is therefore also counted without it. A search with twice the effort and another seed led DFT to a highest saddle or a product over 0.1 eV lower in 8 of 28 repeated cases (by up to 1.19 eV), and to another sort of outcome in 3. On bare oxides alone, it found a lower one in 4 of 7. "], "members": [{"member": "AlCl(CH₃)₂", "note": "F* + AlCl(CH₃)₂ → Cl* + AlF(CH₃)₂. Al goes to a terminal F of the same Al atom. The Al–F bond is already made at the path's start, and its forming may have a barrier. In r²SCAN+rVV10 this path's own products lie 0.5 eV above the saddle. No path was converged up to one of its minima, so a higher saddle may lie there. In r²SCAN+rVV10 it is the leaving molecule's desorption (with any later settling of the surface), after the exchange, from the most strongly bound state that was found, into which no path was calculated. Along the path alone it's 2.41 eV. Its own record lists a doubt.", "r²SCAN+rVV10": 2.95, "HSE06-D3(BJ)": 2.79, "rev-vdW-DF2": 2.55, "RPBE": 1.65, "ωB97M-V": 2.86}, {"member": "AlCl₂(CH₃)", "note": "F* + AlCl₂(CH₃) → Cl* + AlFCl(CH₃). Al goes to a terminal F of the same Al atom. The Al–F bond is already made at the path's start, and its forming may have a barrier. In r²SCAN+rVV10 this path's own products lie 0.6 eV above the saddle. No path was converged up to one of its minima, so a higher saddle may lie there. In r²SCAN+rVV10 another proposed path, which wasn't followed, has a saddle 0.5 eV lower. Its own record lists a doubt. It counts from the gas bound at another site.", "r²SCAN+rVV10": 2.89, "HSE06-D3(BJ)": 2.72, "rev-vdW-DF2": 2.38, "RPBE": 1.12, "ωB97M-V": 2.78}, {"member": "AlCl₃", "note": "F* + AlCl₃ → Cl* + AlFCl₂. Al goes to a terminal F of the same Al atom. The Al–F bond is already made at the path's start, and its forming may have a barrier. In r²SCAN+rVV10 this path's own products lie 0.6 eV above the saddle. No path was converged up to one of its minima, so a higher saddle may lie there. In r²SCAN+rVV10 another proposed path, which wasn't followed, has a saddle 0.5 eV lower. Its own record lists a doubt. It counts from the gas bound at another site.", "r²SCAN+rVV10": 2.88, "HSE06-D3(BJ)": 2.73, "rev-vdW-DF2": 2.36, "RPBE": 1.22, "ωB97M-V": 2.77}, {"member": "BCl₃", "note": "F* + BCl₃ → Cl* + BFCl₂. B goes to a terminal F of the same Al atom. The barrier counts from a state in which one of the gas's ligands is also bonded to another metal atom than the reacting one, and so includes its release from there. No path was converged up to one of its minima, so a higher saddle may lie there. Its own record lists a doubt. It counts from the gas bound at another site.", "r²SCAN+rVV10": 1.22, "HSE06-D3(BJ)": 1.17, "rev-vdW-DF2": 1.07, "RPBE": 0.75, "ωB97M-V": 1.19}, {"member": "CCl₄", "note": "F* + CCl₄ → Cl* + CFCl₃. C goes to a terminal F of the same Al atom. On its way CCl₃ is held as a cation, with a Bader charge of +0.9. No path was converged up to one of its minima, so a higher saddle may lie there. A rearrangement probably hides the desorption's cost, so it may be far too low. Its own record lists a doubt. It counts from the gas bound at another site.", "r²SCAN+rVV10": 1.38, "HSE06-D3(BJ)": 1.45, "rev-vdW-DF2": 1.25, "RPBE": 1.23, "ωB97M-V": 1.49}, {"member": "GaCl₃", "note": "F* + GaCl₃ → Cl* + GaFCl₂. Ga goes to a terminal F of the same Al atom. The Ga–F bond is already made at the path's start, and its forming may have a barrier. In r²SCAN+rVV10 this path's own products lie 0.6 eV above the saddle. No path was converged up to one of its minima, so a higher saddle may lie there. In r²SCAN+rVV10 another proposed path, which wasn't followed, has a saddle 0.6 eV lower. Its own record lists a doubt. It counts from the gas bound at another site.", "r²SCAN+rVV10": 2.69, "HSE06-D3(BJ)": 2.53, "rev-vdW-DF2": 2.22, "RPBE": 1.24, "ωB97M-V": 2.59}, {"member": "GeCl₄", "note": "F* + GeCl₄ → Cl* + GeFCl₃. Ge goes to a bridging F of the same Al atom. In r²SCAN+rVV10 this path's own products lie 0.1 eV above the saddle. No path was converged up to one of its minima, so a higher saddle may lie there. Its path ends far above the lowest product."}, {"member": "HCl", "note": "F* + HCl → Cl* + HF. H goes to a terminal F of the same Al atom. No path was converged up to one of its minima, so a higher saddle may lie there. Its own record lists a doubt. It counts from the gas bound at another site.", "r²SCAN+rVV10": 1.62, "HSE06-D3(BJ)": 1.57, "rev-vdW-DF2": 1.49, "RPBE": 1.19, "ωB97M-V": 1.6}, {"member": "NbCl₅", "note": "F* + NbCl₅ → Cl* + NbFCl₄. Nb goes to a terminal F of the same Al atom. The Nb–F bond is already made at the path's start, and its forming may have a barrier. In r²SCAN+rVV10 this path's own products lie 0.3 eV above the saddle. No path was converged up to one of its minima, so a higher saddle may lie there. In r²SCAN+rVV10 another proposed path, which wasn't followed, has a saddle 0.4 eV lower. In r²SCAN+rVV10 it is the leaving molecule's desorption (with any later settling of the surface), after the exchange, from the most strongly bound state that a separate search found, into which no path was calculated. Along the path alone it's 1.88 eV. Its own record lists a doubt.", "r²SCAN+rVV10": 2.01, "HSE06-D3(BJ)": 1.88, "rev-vdW-DF2": 1.6, "RPBE": 0.76, "ωB97M-V": 1.95}, {"member": "SOCl₂", "note": "F* + SOCl₂ → Cl* + SOFCl. S goes to a bridging F of the same Al atom. In r²SCAN+rVV10 another proposed path, which wasn't followed, has a saddle 0.9 eV lower. Its own record lists a doubt. It counts from the gas bound at another site.", "r²SCAN+rVV10": 2.7, "HSE06-D3(BJ)": 2.77, "rev-vdW-DF2": 2.52, "RPBE": 2.46, "ωB97M-V": 2.65}, {"member": "SiCl(CH₃)₃", "note": "F* + SiCl(CH₃)₃ → Cl* + SiF(CH₃)₃. Si goes to a terminal F of the same Al atom. Its own record lists a doubt. It counts from the gas bound at another site.", "r²SCAN+rVV10": 1.86, "HSE06-D3(BJ)": 1.84, "rev-vdW-DF2": 1.71, "RPBE": 1.26, "ωB97M-V": 1.83}, {"member": "SiCl₂(CH₃)₂", "note": "F* + SiCl₂(CH₃)₂ → Cl* + SiFCl(CH₃)₂. Si goes to a terminal F of the same Al atom. Its own record lists a doubt. It counts from the gas bound at another site.", "r²SCAN+rVV10": 1.67, "HSE06-D3(BJ)": 1.66, "rev-vdW-DF2": 1.53, "RPBE": 1.29, "ωB97M-V": 1.65}, {"member": "SiCl₃(CH₃)", "note": "F* + SiCl₃(CH₃) → Cl* + SiFCl₂(CH₃). Si goes to a terminal F of the same Al atom. Its own record lists a doubt. It counts from the gas bound at another site.", "r²SCAN+rVV10": 1.59, "HSE06-D3(BJ)": 1.59, "rev-vdW-DF2": 1.49, "RPBE": 1.39, "ωB97M-V": 1.6}, {"member": "SiCl₄", "note": "F* + SiCl₄ → Cl* + SiFCl₃. Si goes to a bridging F of the same Al atom. In r²SCAN+rVV10 this path's own products lie 0.2 eV above the saddle. No path was converged up to one of its minima, so a higher saddle may lie there. Its path ends far above the lowest product."}, {"member": "SiFCl₃", "note": "F* + SiFCl₃ → Cl* + SiF₂Cl₂. Si goes to a bridging F of the same Al atom. In r²SCAN+rVV10 this path's own products lie 0.5 eV above the saddle. No path was converged up to one of its minima, so a higher saddle may lie there. Its path ends far above the lowest product."}, {"member": "SiF₂Cl₂", "note": "F* + SiF₂Cl₂ → Cl* + SiF₃Cl. Si goes to a bridging F of the same Al atom. In r²SCAN+rVV10 this path's own products lie 0.4 eV above the saddle. No path was converged up to one of its minima, so a higher saddle may lie there. Its path ends far above the lowest product."}, {"member": "SiHCl(CH₃)₂", "note": "F* + SiHCl(CH₃)₂ → Cl* + SiHF(CH₃)₂. Si goes to a bridging F of the same Al atom. In r²SCAN+rVV10 it is the leaving molecule's desorption (with any later settling of the surface), after the exchange, from the most strongly bound state that a separate search found, into which no path was calculated. Along the path alone it's 1.34 eV.", "r²SCAN+rVV10": 1.62, "HSE06-D3(BJ)": 1.52, "rev-vdW-DF2": 1.4, "RPBE": 1.35, "ωB97M-V": 1.6}, {"member": "SnCl₄", "note": "F* + SnCl₄ → Cl* + SnFCl₃. Sn goes to a terminal F of the same Al atom. In r²SCAN+rVV10 this path's own products lie 0.2 eV above the saddle. In r²SCAN+rVV10 another proposed path, which wasn't followed, has a saddle 0.4 eV lower. Its own record lists a doubt.", "r²SCAN+rVV10": 2.16, "HSE06-D3(BJ)": 2.01, "rev-vdW-DF2": 1.77, "RPBE": 1.08, "ωB97M-V": 2.05}, {"member": "TiCl₄", "note": "F* + TiCl₄ → Cl* + TiFCl₃. Ti goes to a terminal F of the same Al atom. The Ti–F bond is already made at the path's start, and its forming may have a barrier. No path was converged up to one of its minima, so a higher saddle may lie there. In r²SCAN+rVV10 another proposed path, which wasn't followed, has a saddle 0.6 eV lower. Its own record lists a doubt.", "r²SCAN+rVV10": 1.81, "HSE06-D3(BJ)": 1.72, "rev-vdW-DF2": 1.52, "RPBE": 0.69, "ωB97M-V": 1.72}], "agreement": {"margin": 0.03, "all methods but RPBE": {"on_each_member's_sign": {"agree": 15, "disagree": 0}, "on_each_pair's_order": {"agree": 93, "disagree": 3, "too_close_to_tell": 9}}, "all methods": {"on_each_member's_sign": {"agree": 15, "disagree": 0}, "on_each_pair's_order": {"agree": 52, "disagree": 41, "too_close_to_tell": 12}}, "HSE06-D3(BJ) against r²SCAN+rVV10": {"on_each_member's_sign": {"agree": 15, "disagree": 0}, "on_each_pair's_order": {"agree": 97, "disagree": 2, "too_close_to_tell": 6}, "mean_difference": -0.0733, "mean_absolute_difference_as_percent_of_the_mean_size": 4.4, "mean_absolute_difference_in_changes_between_members_as_percent_of_their_mean_size": 13.8}, "rev-vdW-DF2 against r²SCAN+rVV10": {"on_each_member's_sign": {"agree": 15, "disagree": 0}, "on_each_pair's_order": {"agree": 93, "disagree": 3, "too_close_to_tell": 9}, "mean_difference": -0.279, "mean_absolute_difference_as_percent_of_the_mean_size": 13.5, "mean_absolute_difference_in_changes_between_members_as_percent_of_their_mean_size": 25.7}, "ωB97M-V against r²SCAN+rVV10": {"on_each_member's_sign": {"agree": 15, "disagree": 0}, "on_each_pair's_order": {"agree": 100, "disagree": 0, "too_close_to_tell": 5}, "mean_difference": -0.048, "mean_absolute_difference_as_percent_of_the_mean_size": 3.1, "mean_absolute_difference_in_changes_between_members_as_percent_of_their_mean_size": 9.3}, "RPBE against r²SCAN+rVV10": {"on_each_member's_sign": {"agree": 15, "disagree": 0}, "on_each_pair's_order": {"agree": 52, "disagree": 40, "too_close_to_tell": 13}, "mean_difference": -0.825, "mean_absolute_difference_as_percent_of_the_mean_size": 39.8, "mean_absolute_difference_in_changes_between_members_as_percent_of_their_mean_size": 96.0}}}, {"quantity": "the saddle's energy from the gas, in eV", "methods_and_checks": ["A model of a step in thermal atomic layer etching. Materials and reagents are varied systematically, so this pair needn't be a known or workable etch. A star marks what is bound to the surface. Each gas is the one written molecule, though some would condense or form dimers, as those of Al and Ga do strongly. Plane-wave PAW DFT on slabs in the DFT code, with no zero-point terms. A learned potential proposed the structures, r²SCAN+rVV10 converged them, and any other method is a single point on those. This sort missed our check against the temperatures at which chlorosilanes begin to exchange Cl for F on fluoride powders, which tests only an order. Over 14 cases, the path's highest point over the free reagent in r²SCAN+rVV10 put 16 of 22 like pairs (73%) in the measured order, where the mark was 75% and chance gives 50%. No other reagent or sort of surface was tested. Si(CH₃)₄, which doesn't react, lay above SiCl₄ on 5 of the 5 fluorides that have both values, where the mark was 5 of 6. No single step's measured barrier was found. RPBE has no dispersion term, so can put a state that dispersion binds, as it does a large adsorbed molecule, far too high. The methods' agreement is therefore also counted without it. A search with twice the effort and another seed led DFT to a highest saddle or a product over 0.1 eV lower in 8 of 28 repeated cases (by up to 1.19 eV), and to another sort of outcome in 3. On bare oxides alone, it found a lower one in 4 of 7. "], "members": [{"member": "AlCl(CH₃)₂", "note": "F* + AlCl(CH₃)₂ → Cl* + AlF(CH₃)₂. Al goes to a terminal F of the same Al atom. The Al–F bond is already made at the path's start, and its forming may have a barrier. In r²SCAN+rVV10 this path's own products lie 0.5 eV above the saddle. No path was converged up to one of its minima, so a higher saddle may lie there. Its own record lists a doubt.", "r²SCAN+rVV10": -0.43, "HSE06-D3(BJ)": -0.4, "rev-vdW-DF2": -0.3, "RPBE": 0.09, "ωB97M-V": -0.41}, {"member": "AlCl₂(CH₃)", "note": "F* + AlCl₂(CH₃) → Cl* + AlFCl(CH₃). Al goes to a terminal F of the same Al atom. The Al–F bond is already made at the path's start, and its forming may have a barrier. In r²SCAN+rVV10 this path's own products lie 0.6 eV above the saddle. No path was converged up to one of its minima, so a higher saddle may lie there. In r²SCAN+rVV10 another proposed path, which wasn't followed, has a saddle 0.5 eV lower. Its own record lists a doubt.", "r²SCAN+rVV10": -0.51, "HSE06-D3(BJ)": -0.49, "rev-vdW-DF2": -0.36, "RPBE": 0.1, "ωB97M-V": -0.5}, {"member": "AlCl₃", "note": "F* + AlCl₃ → Cl* + AlFCl₂. Al goes to a terminal F of the same Al atom. The Al–F bond is already made at the path's start, and its forming may have a barrier. In r²SCAN+rVV10 this path's own products lie 0.6 eV above the saddle. No path was converged up to one of its minima, so a higher saddle may lie there. In r²SCAN+rVV10 another proposed path, which wasn't followed, has a saddle 0.5 eV lower. Its own record lists a doubt.", "r²SCAN+rVV10": -0.56, "HSE06-D3(BJ)": -0.53, "rev-vdW-DF2": -0.4, "RPBE": 0.24, "ωB97M-V": -0.53}, {"member": "BCl₃", "note": "F* + BCl₃ → Cl* + BFCl₂. B goes to a terminal F of the same Al atom. The barrier counts from a state in which one of the gas's ligands is also bonded to another metal atom than the reacting one, and so includes its release from there. No path was converged up to one of its minima, so a higher saddle may lie there. Its own record lists a doubt.", "r²SCAN+rVV10": 0.16, "HSE06-D3(BJ)": 0.2, "rev-vdW-DF2": 0.28, "RPBE": 0.75, "ωB97M-V": 0.14}, {"member": "CCl₄", "note": "F* + CCl₄ → Cl* + CFCl₃. C goes to a terminal F of the same Al atom. On its way CCl₃ is held as a cation, with a Bader charge of +0.9. No path was converged up to one of its minima, so a higher saddle may lie there. Its own record lists a doubt.", "r²SCAN+rVV10": 0.58, "HSE06-D3(BJ)": 0.83, "rev-vdW-DF2": 0.58, "RPBE": 1.18, "ωB97M-V": 0.81}, {"member": "GaCl₃", "note": "F* + GaCl₃ → Cl* + GaFCl₂. Ga goes to a terminal F of the same Al atom. The Ga–F bond is already made at the path's start, and its forming may have a barrier. In r²SCAN+rVV10 this path's own products lie 0.6 eV above the saddle. No path was converged up to one of its minima, so a higher saddle may lie there. In r²SCAN+rVV10 another proposed path, which wasn't followed, has a saddle 0.6 eV lower. Its own record lists a doubt.", "r²SCAN+rVV10": 0.05, "HSE06-D3(BJ)": 0.11, "rev-vdW-DF2": 0.23, "RPBE": 0.82, "ωB97M-V": 0.09}, {"member": "GeCl₄", "note": "F* + GeCl₄ → Cl* + GeFCl₃. Ge goes to a bridging F of the same Al atom. In r²SCAN+rVV10 this path's own products lie 0.1 eV above the saddle. No path was converged up to one of its minima, so a higher saddle may lie there. Its own record lists a doubt.", "r²SCAN+rVV10": 0.67, "HSE06-D3(BJ)": 0.67, "rev-vdW-DF2": 0.66, "RPBE": 1.16, "ωB97M-V": 0.64}, {"member": "HCl", "note": "F* + HCl → Cl* + HF. H goes to a terminal F of the same Al atom. No path was converged up to one of its minima, so a higher saddle may lie there. Its own record lists a doubt.", "r²SCAN+rVV10": 0.54, "HSE06-D3(BJ)": 0.61, "rev-vdW-DF2": 0.58, "RPBE": 0.85, "ωB97M-V": 0.69}, {"member": "NbCl₅", "note": "F* + NbCl₅ → Cl* + NbFCl₄. Nb goes to a terminal F of the same Al atom. The Nb–F bond is already made at the path's start, and its forming may have a barrier. In r²SCAN+rVV10 this path's own products lie 0.3 eV above the saddle. No path was converged up to one of its minima, so a higher saddle may lie there. In r²SCAN+rVV10 another proposed path, which wasn't followed, has a saddle 0.4 eV lower. Its own record lists a doubt.", "r²SCAN+rVV10": -0.21, "HSE06-D3(BJ)": -0.17, "rev-vdW-DF2": -0.05, "RPBE": 0.53, "ωB97M-V": -0.26}, {"member": "SOCl₂", "note": "F* + SOCl₂ → Cl* + SOFCl. S goes to a bridging F of the same Al atom. In r²SCAN+rVV10 another proposed path, which wasn't followed, has a saddle 0.9 eV lower. Its own record lists a doubt. ", "r²SCAN+rVV10": 1.19, "HSE06-D3(BJ)": 1.31, "rev-vdW-DF2": 1.28, "RPBE": 2.14, "ωB97M-V": 1.05}, {"member": "SiCl(CH₃)₃", "note": "F* + SiCl(CH₃)₃ → Cl* + SiF(CH₃)₃. Si goes to a terminal F of the same Al atom. Its own record lists a doubt.", "r²SCAN+rVV10": 0.71, "HSE06-D3(BJ)": 0.76, "rev-vdW-DF2": 0.75, "RPBE": 1.26, "ωB97M-V": 0.7}, {"member": "SiCl₂(CH₃)₂", "note": "F* + SiCl₂(CH₃)₂ → Cl* + SiFCl(CH₃)₂. Si goes to a terminal F of the same Al atom. Its own record lists a doubt.", "r²SCAN+rVV10": 0.7, "HSE06-D3(BJ)": 0.75, "rev-vdW-DF2": 0.74, "RPBE": 1.29, "ωB97M-V": 0.7}, {"member": "SiCl₃(CH₃)", "note": "F* + SiCl₃(CH₃) → Cl* + SiFCl₂(CH₃). Si goes to a terminal F of the same Al atom. Its own record lists a doubt.", "r²SCAN+rVV10": 0.77, "HSE06-D3(BJ)": 0.82, "rev-vdW-DF2": 0.84, "RPBE": 1.39, "ωB97M-V": 0.8}, {"member": "SiCl₄", "note": "F* + SiCl₄ → Cl* + SiFCl₃. Si goes to a bridging F of the same Al atom. In r²SCAN+rVV10 this path's own products lie 0.2 eV above the saddle. No path was converged up to one of its minima, so a higher saddle may lie there. Its own record lists a doubt.", "r²SCAN+rVV10": 0.54, "HSE06-D3(BJ)": 0.62, "rev-vdW-DF2": 0.67, "RPBE": 1.78, "ωB97M-V": 0.49}, {"member": "SiFCl₃", "note": "F* + SiFCl₃ → Cl* + SiF₂Cl₂. Si goes to a bridging F of the same Al atom. In r²SCAN+rVV10 this path's own products lie 0.5 eV above the saddle. No path was converged up to one of its minima, so a higher saddle may lie there. Its own record lists a doubt. Its saddle is very loose, or another motion's.", "r²SCAN+rVV10": 0.22, "HSE06-D3(BJ)": 0.37, "rev-vdW-DF2": 0.41, "RPBE": 1.47, "ωB97M-V": 0.19}, {"member": "SiF₂Cl₂", "note": "F* + SiF₂Cl₂ → Cl* + SiF₃Cl. Si goes to a bridging F of the same Al atom. In r²SCAN+rVV10 this path's own products lie 0.4 eV above the saddle. No path was converged up to one of its minima, so a higher saddle may lie there. Its own record lists a doubt. ", "r²SCAN+rVV10": 0.34, "HSE06-D3(BJ)": 0.48, "rev-vdW-DF2": 0.49, "RPBE": 1.4, "ωB97M-V": 0.38}, {"member": "SiHCl(CH₃)₂", "note": "F* + SiHCl(CH₃)₂ → Cl* + SiHF(CH₃)₂. Si goes to a bridging F of the same Al atom.", "r²SCAN+rVV10": 0.24, "HSE06-D3(BJ)": 0.36, "rev-vdW-DF2": 0.28, "RPBE": 1.27, "ωB97M-V": 0.27}, {"member": "SnCl₄", "note": "F* + SnCl₄ → Cl* + SnFCl₃. Sn goes to a terminal F of the same Al atom. In r²SCAN+rVV10 this path's own products lie 0.2 eV above the saddle. In r²SCAN+rVV10 another proposed path, which wasn't followed, has a saddle 0.4 eV lower. Its own record lists a doubt.", "r²SCAN+rVV10": 0.44, "HSE06-D3(BJ)": 0.5, "rev-vdW-DF2": 0.57, "RPBE": 1.08, "ωB97M-V": 0.46}, {"member": "TiCl₄", "note": "F* + TiCl₄ → Cl* + TiFCl₃. Ti goes to a terminal F of the same Al atom. The Ti–F bond is already made at the path's start, and its forming may have a barrier. No path was converged up to one of its minima, so a higher saddle may lie there. In r²SCAN+rVV10 another proposed path, which wasn't followed, has a saddle 0.6 eV lower. Its own record lists a doubt.", "r²SCAN+rVV10": 0.14, "HSE06-D3(BJ)": 0.15, "rev-vdW-DF2": 0.26, "RPBE": 0.69, "ωB97M-V": 0.12}], "agreement": {"margin": 0.03, "all methods but RPBE": {"on_each_member's_sign": {"agree": 19, "disagree": 0}, "on_each_pair's_order": {"agree": 148, "disagree": 7, "too_close_to_tell": 16}}, "all methods": {"on_each_member's_sign": {"agree": 15, "disagree": 4}, "on_each_pair's_order": {"agree": 121, "disagree": 34, "too_close_to_tell": 16}}, "HSE06-D3(BJ) against r²SCAN+rVV10": {"on_each_member's_sign": {"agree": 19, "disagree": 0}, "on_each_pair's_order": {"agree": 161, "disagree": 3, "too_close_to_tell": 7}, "mean_difference": 0.0721, "mean_absolute_difference_as_percent_of_the_mean_size": 15.2, "mean_absolute_difference_in_changes_between_members_as_percent_of_their_mean_size": 11.8}, "rev-vdW-DF2 against r²SCAN+rVV10": {"on_each_member's_sign": {"agree": 19, "disagree": 0}, "on_each_pair's_order": {"agree": 158, "disagree": 1, "too_close_to_tell": 12}, "mean_difference": 0.102, "mean_absolute_difference_as_percent_of_the_mean_size": 21.7, "mean_absolute_difference_in_changes_between_members_as_percent_of_their_mean_size": 13.1}, "ωB97M-V against r²SCAN+rVV10": {"on_each_member's_sign": {"agree": 19, "disagree": 0}, "on_each_pair's_order": {"agree": 156, "disagree": 4, "too_close_to_tell": 11}, "mean_difference": 0.0132, "mean_absolute_difference_as_percent_of_the_mean_size": 10.6, "mean_absolute_difference_in_changes_between_members_as_percent_of_their_mean_size": 14.5}, "RPBE against r²SCAN+rVV10": {"on_each_member's_sign": {"agree": 15, "disagree": 4}, "on_each_pair's_order": {"agree": 132, "disagree": 28, "too_close_to_tell": 11}, "mean_difference": 0.732, "mean_absolute_difference_as_percent_of_the_mean_size": 154.6, "mean_absolute_difference_in_changes_between_members_as_percent_of_their_mean_size": 53.6}}}, {"quantity": "the adsorption energy, in eV", "methods_and_checks": ["A model of a step in thermal atomic layer etching. Materials and reagents are varied systematically, so this pair needn't be a known or workable etch. A star marks what is bound to the surface. Each gas is the one written molecule, though some would condense or form dimers, as those of Al and Ga do strongly. Plane-wave PAW DFT on slabs in the DFT code, with no zero-point terms. A learned potential proposed the structures, r²SCAN+rVV10 converged them, and any other method is a single point on those. This sort missed our check against the temperatures at which chlorosilanes begin to exchange Cl for F on fluoride powders, which tests only an order. Over 14 cases, the path's highest point over the free reagent in r²SCAN+rVV10 put 16 of 22 like pairs (73%) in the measured order, where the mark was 75% and chance gives 50%. No other reagent or sort of surface was tested. Si(CH₃)₄, which doesn't react, lay above SiCl₄ on 5 of the 5 fluorides that have both values, where the mark was 5 of 6. No single step's measured barrier was found. RPBE has no dispersion term, so can put a state that dispersion binds, as it does a large adsorbed molecule, far too high. The methods' agreement is therefore also counted without it. A search with twice the effort and another seed led DFT to a highest saddle or a product over 0.1 eV lower in 8 of 28 repeated cases (by up to 1.19 eV), and to another sort of outcome in 3. On bare oxides alone, it found a lower one in 4 of 7. "], "members": [{"member": "AlCl(CH₃)₂", "note": "F* + AlCl(CH₃)₂ → Cl* + AlF(CH₃)₂. The gas is bound as an adduct, by its Al to the surface's F. Its own record lists a doubt.", "r²SCAN+rVV10": -2.31, "HSE06-D3(BJ)": -2.21, "rev-vdW-DF2": -1.96, "RPBE": -0.96, "ωB97M-V": -2.25}, {"member": "AlCl₂(CH₃)", "note": "F* + AlCl₂(CH₃) → Cl* + AlFCl(CH₃). The gas is bound as an adduct, by its Al to the surface's F. Its own record lists a doubt.", "r²SCAN+rVV10": -2.81, "HSE06-D3(BJ)": -2.66, "rev-vdW-DF2": -2.32, "RPBE": -1.02, "ωB97M-V": -2.73}, {"member": "AlCl₃", "note": "F* + AlCl₃ → Cl* + AlFCl₂. The gas is bound as an adduct, by its Al to the surface's F. Its own record lists a doubt.", "r²SCAN+rVV10": -2.79, "HSE06-D3(BJ)": -2.66, "rev-vdW-DF2": -2.29, "RPBE": -0.99, "ωB97M-V": -2.71}, {"member": "BCl₃", "note": "F* + BCl₃ → Cl* + BFCl₂. The gas is bound as an adduct, by its B to the surface's F. Its own record lists a doubt.", "r²SCAN+rVV10": -1.06, "HSE06-D3(BJ)": -0.97, "rev-vdW-DF2": -0.79, "RPBE": 0.17, "ωB97M-V": -1.05}, {"member": "CCl₄", "note": "F* + CCl₄ → Cl* + CFCl₃. Its own record lists a doubt.", "r²SCAN+rVV10": -0.73, "HSE06-D3(BJ)": -0.61, "rev-vdW-DF2": -0.54, "RPBE": 0.44, "ωB97M-V": -0.68}, {"member": "GaCl₃", "note": "F* + GaCl₃ → Cl* + GaFCl₂. The gas is bound as an adduct, by its Ga to the surface's F. Its own record lists a doubt.", "r²SCAN+rVV10": -2.02, "HSE06-D3(BJ)": -1.88, "rev-vdW-DF2": -1.56, "RPBE": -0.42, "ωB97M-V": -1.94}, {"member": "GeCl₄", "note": "F* + GeCl₄ → Cl* + GeFCl₃. Its own record lists a doubt.", "r²SCAN+rVV10": -0.72, "HSE06-D3(BJ)": -0.66, "rev-vdW-DF2": -0.54, "RPBE": 0.36, "ωB97M-V": -0.71}, {"member": "HCl", "note": "F* + HCl → Cl* + HF. Its own record lists a doubt.", "r²SCAN+rVV10": -1.08, "HSE06-D3(BJ)": -0.96, "rev-vdW-DF2": -0.91, "RPBE": -0.35, "ωB97M-V": -0.91}, {"member": "NbCl₅", "note": "F* + NbCl₅ → Cl* + NbFCl₄. The gas is bound as an adduct, by its Nb to the surface's F. Its own record lists a doubt.", "r²SCAN+rVV10": -1.81, "HSE06-D3(BJ)": -1.74, "rev-vdW-DF2": -1.46, "RPBE": -0.23, "ωB97M-V": -1.81}, {"member": "SOCl₂", "note": "F* + SOCl₂ → Cl* + SOFCl. Its own record lists a doubt.", "r²SCAN+rVV10": -1.51, "HSE06-D3(BJ)": -1.46, "rev-vdW-DF2": -1.24, "RPBE": -0.33, "ωB97M-V": -1.59}, {"member": "SiCl(CH₃)₃", "note": "F* + SiCl(CH₃)₃ → Cl* + SiF(CH₃)₃. Its own record lists a doubt.", "r²SCAN+rVV10": -1.15, "HSE06-D3(BJ)": -1.09, "rev-vdW-DF2": -0.96, "RPBE": 0.04, "ωB97M-V": -1.13}, {"member": "SiCl₂(CH₃)₂", "note": "F* + SiCl₂(CH₃)₂ → Cl* + SiFCl(CH₃)₂. Its own record lists a doubt.", "r²SCAN+rVV10": -0.96, "HSE06-D3(BJ)": -0.91, "rev-vdW-DF2": -0.79, "RPBE": 0.25, "ωB97M-V": -0.95}, {"member": "SiCl₃(CH₃)", "note": "F* + SiCl₃(CH₃) → Cl* + SiFCl₂(CH₃). Its own record lists a doubt.", "r²SCAN+rVV10": -0.82, "HSE06-D3(BJ)": -0.77, "rev-vdW-DF2": -0.64, "RPBE": 0.32, "ωB97M-V": -0.8}, {"member": "SiCl₄", "note": "F* + SiCl₄ → Cl* + SiFCl₃. Its own record lists a doubt.", "r²SCAN+rVV10": -0.71, "HSE06-D3(BJ)": -0.67, "rev-vdW-DF2": -0.53, "RPBE": 0.46, "ωB97M-V": -0.7}, {"member": "SiFCl₃", "note": "F* + SiFCl₃ → Cl* + SiF₂Cl₂. Its own record lists a doubt.", "r²SCAN+rVV10": -1.16, "HSE06-D3(BJ)": -1.08, "rev-vdW-DF2": -0.93, "RPBE": -0.07, "ωB97M-V": -1.14}, {"member": "SiF₂Cl₂", "note": "F* + SiF₂Cl₂ → Cl* + SiF₃Cl. Its own record lists a doubt.", "r²SCAN+rVV10": -1.12, "HSE06-D3(BJ)": -1.0, "rev-vdW-DF2": -0.87, "RPBE": -0.08, "ωB97M-V": -1.08}, {"member": "SiHCl(CH₃)₂", "note": "F* + SiHCl(CH₃)₂ → Cl* + SiHF(CH₃)₂.", "r²SCAN+rVV10": -1.1, "HSE06-D3(BJ)": -1.07, "rev-vdW-DF2": -0.94, "RPBE": -0.08, "ωB97M-V": -1.05}, {"member": "SnCl₄", "note": "F* + SnCl₄ → Cl* + SnFCl₃. The gas is bound as an adduct, by its Sn to the surface's F. Its own record lists a doubt.", "r²SCAN+rVV10": -1.53, "HSE06-D3(BJ)": -1.35, "rev-vdW-DF2": -1.12, "RPBE": 0.16, "ωB97M-V": -1.41}, {"member": "TiCl₄", "note": "F* + TiCl₄ → Cl* + TiFCl₃. The gas is bound as an adduct, by its Ti to the surface's F. Its own record lists a doubt.", "r²SCAN+rVV10": -1.65, "HSE06-D3(BJ)": -1.55, "rev-vdW-DF2": -1.26, "RPBE": 0.04, "ωB97M-V": -1.6}], "agreement": {"margin": 0.03, "all methods but RPBE": {"on_each_member's_sign": {"agree": 19, "disagree": 0}, "on_each_pair's_order": {"agree": 152, "disagree": 3, "too_close_to_tell": 16}}, "all methods": {"on_each_member's_sign": {"agree": 10, "disagree": 9}, "on_each_pair's_order": {"agree": 135, "disagree": 20, "too_close_to_tell": 16}}, "HSE06-D3(BJ) against r²SCAN+rVV10": {"on_each_member's_sign": {"agree": 19, "disagree": 0}, "on_each_pair's_order": {"agree": 158, "disagree": 0, "too_close_to_tell": 13}, "mean_difference": 0.0916, "mean_absolute_difference_as_percent_of_the_mean_size": 6.4, "mean_absolute_difference_in_changes_between_members_as_percent_of_their_mean_size": 6.7}, "rev-vdW-DF2 against r²SCAN+rVV10": {"on_each_member's_sign": {"agree": 19, "disagree": 0}, "on_each_pair's_order": {"agree": 155, "disagree": 1, "too_close_to_tell": 15}, "mean_difference": 0.284, "mean_absolute_difference_as_percent_of_the_mean_size": 19.9, "mean_absolute_difference_in_changes_between_members_as_percent_of_their_mean_size": 18.3}, "ωB97M-V against r²SCAN+rVV10": {"on_each_member's_sign": {"agree": 19, "disagree": 0}, "on_each_pair's_order": {"agree": 157, "disagree": 1, "too_close_to_tell": 13}, "mean_difference": 0.0421, "mean_absolute_difference_as_percent_of_the_mean_size": 3.6, "mean_absolute_difference_in_changes_between_members_as_percent_of_their_mean_size": 7.8}, "RPBE against r²SCAN+rVV10": {"on_each_member's_sign": {"agree": 10, "disagree": 9}, "on_each_pair's_order": {"agree": 139, "disagree": 16, "too_close_to_tell": 16}, "mean_difference": 1.3, "mean_absolute_difference_as_percent_of_the_mean_size": 91.5, "mean_absolute_difference_in_changes_between_members_as_percent_of_their_mean_size": 46.4}}}, {"quantity": "the reaction energy, in eV", "methods_and_checks": ["A model of a step in thermal atomic layer etching. Materials and reagents are varied systematically, so this pair needn't be a known or workable etch. A star marks what is bound to the surface. Each gas is the one written molecule, though some would condense or form dimers, as those of Al and Ga do strongly. Plane-wave PAW DFT on slabs in the DFT code, with no zero-point terms. A learned potential proposed the structures, r²SCAN+rVV10 converged them, and any other method is a single point on those. This sort missed our check against the temperatures at which chlorosilanes begin to exchange Cl for F on fluoride powders, which tests only an order. Over 14 cases, the path's highest point over the free reagent in r²SCAN+rVV10 put 16 of 22 like pairs (73%) in the measured order, where the mark was 75% and chance gives 50%. No other reagent or sort of surface was tested. Si(CH₃)₄, which doesn't react, lay above SiCl₄ on 5 of the 5 fluorides that have both values, where the mark was 5 of 6. No single step's measured barrier was found. RPBE has no dispersion term, so can put a state that dispersion binds, as it does a large adsorbed molecule, far too high. The methods' agreement is therefore also counted without it. A search with twice the effort and another seed led DFT to a highest saddle or a product over 0.1 eV lower in 8 of 28 repeated cases (by up to 1.19 eV), and to another sort of outcome in 3. On bare oxides alone, it found a lower one in 4 of 7. "], "members": [{"member": "AlCl(CH₃)₂", "note": "F* + AlCl(CH₃)₂ → Cl* + AlF(CH₃)₂. Its own record lists a doubt.", "r²SCAN+rVV10": 0.1, "HSE06-D3(BJ)": 0.08, "rev-vdW-DF2": 0.07, "RPBE": 0.09, "ωB97M-V": 0.07}, {"member": "AlCl₂(CH₃)", "note": "F* + AlCl₂(CH₃) → Cl* + AlFCl(CH₃). Its own record lists a doubt.", "r²SCAN+rVV10": 0.07, "HSE06-D3(BJ)": 0.06, "rev-vdW-DF2": 0.06, "RPBE": 0.07, "ωB97M-V": 0.05}, {"member": "AlCl₃", "note": "F* + AlCl₃ → Cl* + AlFCl₂. Its own record lists a doubt.", "r²SCAN+rVV10": 0.08, "HSE06-D3(BJ)": 0.07, "rev-vdW-DF2": 0.07, "RPBE": 0.09, "ωB97M-V": 0.06}, {"member": "BCl₃", "note": "F* + BCl₃ → Cl* + BFCl₂. Its own record lists a doubt.", "r²SCAN+rVV10": -0.29, "HSE06-D3(BJ)": -0.32, "rev-vdW-DF2": -0.24, "RPBE": -0.24, "ωB97M-V": -0.33}, {"member": "CCl₄", "note": "F* + CCl₄ → Cl* + CFCl₃. Its own record lists a doubt.", "r²SCAN+rVV10": 0.05, "HSE06-D3(BJ)": 0.04, "rev-vdW-DF2": 0.15, "RPBE": 0.08, "ωB97M-V": 0.07}, {"member": "GaCl₃", "note": "F* + GaCl₃ → Cl* + GaFCl₂. Its own record lists a doubt.", "r²SCAN+rVV10": 0.66, "HSE06-D3(BJ)": 0.65, "rev-vdW-DF2": 0.66, "RPBE": 0.63, "ωB97M-V": 0.65}, {"member": "GeCl₄", "note": "F* + GeCl₄ → Cl* + GeFCl₃. The surface after is in the lowest form that was found with the ligand on that atom, and not the path's own. Its own record lists a doubt.", "r²SCAN+rVV10": 0.39, "rev-vdW-DF2": 0.43, "RPBE": 0.4, "HSE06-D3(BJ)": 0.4, "ωB97M-V": 0.38}, {"member": "HCl", "note": "F* + HCl → Cl* + HF. Its own record lists a doubt.", "r²SCAN+rVV10": 0.31, "HSE06-D3(BJ)": 0.22, "rev-vdW-DF2": 0.31, "RPBE": 0.3, "ωB97M-V": 0.29}, {"member": "NbCl₅", "note": "F* + NbCl₅ → Cl* + NbFCl₄. Its own record lists a doubt.", "r²SCAN+rVV10": 0.07, "HSE06-D3(BJ)": 0.08, "rev-vdW-DF2": 0.1, "RPBE": 0.04, "ωB97M-V": 0.0}, {"member": "SOCl₂", "note": "F* + SOCl₂ → Cl* + SOFCl. The surface after is in the lowest form that was found with the ligand on that atom, and not the path's own. Its own record lists a doubt.", "r²SCAN+rVV10": 0.26, "rev-vdW-DF2": 0.33, "RPBE": 0.32, "HSE06-D3(BJ)": 0.21, "ωB97M-V": 0.13}, {"member": "SiCl(CH₃)₃", "note": "F* + SiCl(CH₃)₃ → Cl* + SiF(CH₃)₃. Its own record lists a doubt.", "r²SCAN+rVV10": -0.08, "HSE06-D3(BJ)": -0.08, "rev-vdW-DF2": -0.04, "RPBE": -0.04, "ωB97M-V": -0.09}, {"member": "SiCl₂(CH₃)₂", "note": "F* + SiCl₂(CH₃)₂ → Cl* + SiFCl(CH₃)₂. Its own record lists a doubt.", "r²SCAN+rVV10": -0.16, "HSE06-D3(BJ)": -0.15, "rev-vdW-DF2": -0.11, "RPBE": -0.11, "ωB97M-V": -0.17}, {"member": "SiCl₃(CH₃)", "note": "F* + SiCl₃(CH₃) → Cl* + SiFCl₂(CH₃). Its own record lists a doubt.", "r²SCAN+rVV10": -0.21, "HSE06-D3(BJ)": -0.19, "rev-vdW-DF2": -0.15, "RPBE": -0.15, "ωB97M-V": -0.22}, {"member": "SiCl₄", "note": "F* + SiCl₄ → Cl* + SiFCl₃. The surface after is in the lowest form that was found with the ligand on that atom, and not the path's own. Its own record lists a doubt.", "r²SCAN+rVV10": -0.23, "rev-vdW-DF2": -0.16, "RPBE": -0.16, "HSE06-D3(BJ)": -0.21, "ωB97M-V": -0.24}, {"member": "SiFCl₃", "note": "F* + SiFCl₃ → Cl* + SiF₂Cl₂. The surface after is in the lowest form that was found with the ligand on that atom, and not the path's own. Its own record lists a doubt.", "r²SCAN+rVV10": -0.24, "rev-vdW-DF2": -0.18, "RPBE": -0.16, "HSE06-D3(BJ)": -0.23, "ωB97M-V": -0.25}, {"member": "SiF₂Cl₂", "note": "F* + SiF₂Cl₂ → Cl* + SiF₃Cl. The surface after is in the lowest form that was found with the ligand on that atom, and not the path's own. Its own record lists a doubt.", "r²SCAN+rVV10": -0.24, "rev-vdW-DF2": -0.19, "RPBE": -0.17, "HSE06-D3(BJ)": -0.25, "ωB97M-V": -0.26}, {"member": "SiHCl(CH₃)₂", "note": "F* + SiHCl(CH₃)₂ → Cl* + SiHF(CH₃)₂. The surface after is in the lowest form that was found with the ligand on that atom, and not the path's own.", "r²SCAN+rVV10": -0.08, "rev-vdW-DF2": -0.05, "RPBE": -0.03, "HSE06-D3(BJ)": -0.07, "ωB97M-V": -0.09}, {"member": "SnCl₄", "note": "F* + SnCl₄ → Cl* + SnFCl₃. Its own record lists a doubt.", "r²SCAN+rVV10": 0.64, "HSE06-D3(BJ)": 0.65, "rev-vdW-DF2": 0.65, "RPBE": 0.6, "ωB97M-V": 0.64}, {"member": "TiCl₄", "note": "F* + TiCl₄ → Cl* + TiFCl₃. Its own record lists a doubt.", "r²SCAN+rVV10": 0.1, "HSE06-D3(BJ)": 0.08, "rev-vdW-DF2": 0.11, "RPBE": 0.05, "ωB97M-V": 0.05}], "agreement": {"margin": 0.03, "all methods but RPBE": {"on_each_member's_sign": {"agree": 18, "disagree": 0, "too_close_to_tell": 1}, "on_each_pair's_order": {"agree": 147, "disagree": 4, "too_close_to_tell": 20}}, "all methods": {"on_each_member's_sign": {"agree": 17, "disagree": 0, "too_close_to_tell": 2}, "on_each_pair's_order": {"agree": 147, "disagree": 6, "too_close_to_tell": 18}}, "HSE06-D3(BJ) against r²SCAN+rVV10": {"on_each_member's_sign": {"agree": 19, "disagree": 0}, "on_each_pair's_order": {"agree": 149, "disagree": 0, "too_close_to_tell": 22}, "mean_difference": -0.00842, "mean_absolute_difference_as_percent_of_the_mean_size": 8.5, "mean_absolute_difference_in_changes_between_members_as_percent_of_their_mean_size": 8.5}, "rev-vdW-DF2 against r²SCAN+rVV10": {"on_each_member's_sign": {"agree": 19, "disagree": 0}, "on_each_pair's_order": {"agree": 147, "disagree": 2, "too_close_to_tell": 22}, "mean_difference": 0.0326, "mean_absolute_difference_as_percent_of_the_mean_size": 16.9, "mean_absolute_difference_in_changes_between_members_as_percent_of_their_mean_size": 12.2}, "ωB97M-V against r²SCAN+rVV10": {"on_each_member's_sign": {"agree": 18, "disagree": 0, "too_close_to_tell": 1}, "on_each_pair's_order": {"agree": 148, "disagree": 0, "too_close_to_tell": 23}, "mean_difference": -0.0242, "mean_absolute_difference_as_percent_of_the_mean_size": 11.7, "mean_absolute_difference_in_changes_between_members_as_percent_of_their_mean_size": 9.3}, "RPBE against r²SCAN+rVV10": {"on_each_member's_sign": {"agree": 18, "disagree": 0, "too_close_to_tell": 1}, "on_each_pair's_order": {"agree": 147, "disagree": 0, "too_close_to_tell": 24}, "mean_difference": 0.0216, "mean_absolute_difference_as_percent_of_the_mean_size": 17.6, "mean_absolute_difference_in_changes_between_members_as_percent_of_their_mean_size": 15.0}}}]}